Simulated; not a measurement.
{"series": "Core levels after adsorption of ClF3 on hydroxylated HfO₂", "what_changes": "its form and face", "about": "These values are gathered from the members' own records, and the series may have further members that aren't given here. A pair of members is compared in the methods that have both. The methods disagree on it if two put it in opposite orders, each by more than any stated margin, and it's otherwise too close to tell if one is within that margin. Signs are counted likewise. A percentage is null where the mean size is within the margin. Agreement between methods doesn't show that they're right.", "quantities": [{"quantity": "F 1s binding energy from the clean face's vacuum level, in eV", "methods_and_checks": ["Plane-wave PAW DFT in VASP 6.6.1, as the difference of total energies with and without a core hole, corrected on a surface for the hole's periodic images. Each functional takes the same structure, which r²SCAN+rVV10 in our DFT code relaxed, mostly from a learned potential's proposal. Each element's binding energies are tied to one measured line, so the functionals' agreement on their size shows little, and it's their changes between members that test them. The runs have a frozen core, and on our test molecules r²SCAN's 2p shifts of Al, Si, P and S were on average 6 to 7% larger than all-electron PySCF's, by up to 0.6 eV, and some metals' were off by as large a share or more. A small shift whose initial- and final-state parts nearly cancel can be off by a larger one. A member with unlike atoms of an element gives the sort that its note names. Unless the quantity names an element, that atom can be of another element from one member to the next, as the one that binds comes first. Outside metals each face has its own zero, its vacuum level, so a change of binding energy between faces includes that of their potentials, and spectra wouldn't show it as it stands. Members can differ in their site and coverage, and their own records have the known errors."], "members": [{"member": "hydroxylated monoclinic HfO₂(-111), with 2.3 terminal OH and 2.3 bridging OH per nm²", "note": "1s of F in ClF3, bonded to Hf of the surface; its own record has a doubt; its sort is unchecked against measurements. Its energy was slow to settle, probably as electrons drifted into a level that the hole pulls down, so every functional's value may include some or all of that transfer.", "r²SCAN": 689.45, "HSE06": 689.37, "PBEsol": 689.5}, {"member": "amorphous HfO₂ with 6.7 OH per nm²", "note": "1s of F in ClF3, bonded to Cl, and to Hf of the surface; its own record has a doubt; its sort is unchecked against measurements. Its energy was slow to settle, probably as electrons drifted into a level that the hole pulls down, so every functional's value may include some or all of that transfer.", "r²SCAN": 689.05, "HSE06": 689.0, "PBEsol": 689.08}], "agreement": {"margin": 0.1, "all methods": {"on_each_member's_sign": {"agree": 2, "disagree": 0}, "on_each_pair's_order": {"agree": 1, "disagree": 0}}, "HSE06 against r²SCAN": {"on_each_member's_sign": {"agree": 2, "disagree": 0}, "on_each_pair's_order": {"agree": 1, "disagree": 0}, "mean_difference": -0.065, "mean_absolute_difference_as_percent_of_the_mean_size": 0.0, "mean_absolute_difference_in_changes_between_members_as_percent_of_their_mean_size": 7.5}, "PBEsol against r²SCAN": {"on_each_member's_sign": {"agree": 2, "disagree": 0}, "on_each_pair's_order": {"agree": 1, "disagree": 0}, "mean_difference": 0.04, "mean_absolute_difference_as_percent_of_the_mean_size": 0.0, "mean_absolute_difference_in_changes_between_members_as_percent_of_their_mean_size": 5.0}}}, {"quantity": "shift from free ClF3's F bonded to Cl, in eV", "methods_and_checks": ["Plane-wave PAW DFT in VASP 6.6.1, as the difference of total energies with and without a core hole, corrected on a surface for the hole's periodic images. Each functional takes the same structure, which r²SCAN+rVV10 in our DFT code relaxed, mostly from a learned potential's proposal. Each element's binding energies are tied to one measured line, so the functionals' agreement on their size shows little, and it's their changes between members that test them. The runs have a frozen core, and on our test molecules r²SCAN's 2p shifts of Al, Si, P and S were on average 6 to 7% larger than all-electron PySCF's, by up to 0.6 eV, and some metals' were off by as large a share or more. A small shift whose initial- and final-state parts nearly cancel can be off by a larger one. A member with unlike atoms of an element gives the sort that its note names. Unless the quantity names an element, that atom can be of another element from one member to the next, as the one that binds comes first. Outside metals each face has its own zero, its vacuum level, so a change of binding energy between faces includes that of their potentials, and spectra wouldn't show it as it stands. Members can differ in their site and coverage, and their own records have the known errors."], "members": [{"member": "hydroxylated monoclinic HfO₂(-111), with 2.3 terminal OH and 2.3 bridging OH per nm²", "note": "1s of F in ClF3, bonded to Hf of the surface; counted from free ClF3's F bonded to Cl (the one at 692.35 eV in r²SCAN, 1.71 Å from its heavy neighbour); its own record has a doubt; its sort is unchecked against measurements. Its energy was slow to settle, probably as electrons drifted into a level that the hole pulls down, so every functional's value may include some or all of that transfer.", "r²SCAN": -2.9, "HSE06": -2.87, "PBEsol": -2.94}, {"member": "amorphous HfO₂ with 6.7 OH per nm²", "note": "1s of F in ClF3, bonded to Cl, and to Hf of the surface; counted from free ClF3's F bonded to Cl (the one at 692.36 eV in r²SCAN, 1.71 Å from its heavy neighbour); its own record has a doubt; its sort is unchecked against measurements. Its energy was slow to settle, probably as electrons drifted into a level that the hole pulls down, so every functional's value may include some or all of that transfer.", "r²SCAN": -3.3, "HSE06": -3.24, "PBEsol": -3.36}], "agreement": {"margin": 0.1, "all methods": {"on_each_member's_sign": {"agree": 2, "disagree": 0}, "on_each_pair's_order": {"agree": 1, "disagree": 0}}, "HSE06 against r²SCAN": {"on_each_member's_sign": {"agree": 2, "disagree": 0}, "on_each_pair's_order": {"agree": 1, "disagree": 0}, "mean_difference": 0.045, "mean_absolute_difference_as_percent_of_the_mean_size": 1.5, "mean_absolute_difference_in_changes_between_members_as_percent_of_their_mean_size": 7.5}, "PBEsol against r²SCAN": {"on_each_member's_sign": {"agree": 2, "disagree": 0}, "on_each_pair's_order": {"agree": 1, "disagree": 0}, "mean_difference": -0.05, "mean_absolute_difference_as_percent_of_the_mean_size": 1.6, "mean_absolute_difference_in_changes_between_members_as_percent_of_their_mean_size": 5.0}}}, {"quantity": "shift from the substrate's own line, of a surface atom that the species has changed, in eV", "methods_and_checks": ["Plane-wave PAW DFT in VASP 6.6.1, as the difference of total energies with and without a core hole, corrected on a surface for the hole's periodic images. Each functional takes the same structure, which r²SCAN+rVV10 in our DFT code relaxed, mostly from a learned potential's proposal. Each element's binding energies are tied to one measured line, so the functionals' agreement on their size shows little, and it's their changes between members that test them. The runs have a frozen core, and on our test molecules r²SCAN's 2p shifts of Al, Si, P and S were on average 6 to 7% larger than all-electron PySCF's, by up to 0.6 eV, and some metals' were off by as large a share or more. A small shift whose initial- and final-state parts nearly cancel can be off by a larger one. A member with unlike atoms of an element gives the sort that its note names. Unless the quantity names an element, that atom can be of another element from one member to the next, as the one that binds comes first. Outside metals each face has its own zero, its vacuum level, so a change of binding energy between faces includes that of their potentials, and spectra wouldn't show it as it stands. Members can differ in their site and coverage, and their own records have the known errors."], "members": [{"member": "hydroxylated monoclinic HfO₂(-111), with 2.3 terminal OH and 2.3 bridging OH per nm²", "note": "4f7/2 of surface Hf bonded to 6 O, and to F of the species; its own record has a doubt; its sort is unchecked against measurements", "r²SCAN": 0.24, "HSE06": 0.24, "PBEsol": 0.23}, {"member": "amorphous HfO₂ with 6.7 OH per nm²", "note": "4f7/2 of surface Hf bonded to 7 O, and to F of the species; its sort is unchecked against measurements", "r²SCAN": 0.57, "HSE06": 0.6, "PBEsol": 0.53}], "agreement": {"margin": 0.1, "all methods": {"on_each_member's_sign": {"agree": 2, "disagree": 0}, "on_each_pair's_order": {"agree": 1, "disagree": 0}}, "HSE06 against r²SCAN": {"on_each_member's_sign": {"agree": 2, "disagree": 0}, "on_each_pair's_order": {"agree": 1, "disagree": 0}, "mean_difference": 0.015, "mean_absolute_difference_as_percent_of_the_mean_size": 3.7, "mean_absolute_difference_in_changes_between_members_as_percent_of_their_mean_size": 9.1}, "PBEsol against r²SCAN": {"on_each_member's_sign": {"agree": 2, "disagree": 0}, "on_each_pair's_order": {"agree": 1, "disagree": 0}, "mean_difference": -0.025, "mean_absolute_difference_as_percent_of_the_mean_size": 6.2, "mean_absolute_difference_in_changes_between_members_as_percent_of_their_mean_size": 9.1}}}]}